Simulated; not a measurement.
{"series": "Loss of Cl from GeClₙ(OiPr)₄₋ₙ as a radical, in the gas", "what_changes": "the number of Cl ligands, n", "about": "These values are gathered from the members' own records, and the series may have further members that aren't given here. A pair of members is compared in the methods that have both. The methods disagree on it if two put it in opposite orders, each by more than any stated margin, and it's otherwise too close to tell if one is within that margin. Signs are counted likewise. A percentage is null where the mean size is within the margin. Agreement between methods doesn't show that they're right.", "quantities": [{"quantity": "the reaction's enthalpy at 298 K, in kJ/mol", "methods_and_checks": ["Single points, in Gaussian bases, on PBE0-D3(BJ) structures, with shared vibrational and spin–orbit terms. CCSD(T) is in a triple-zeta basis, with MP2's correction to quadruple zeta. A member may never have been made. The check that follows covers only the members that are marked as within it. On 36 measured main-group bond enthalpies (nearly all to H, halogens or alkyls, and none of them to Ga or In), ωB97M-V is off by a mean of 10 kJ/mol (3.1%), and passes the marks that were set beforehand."], "members": [{"member": "GeCl(OiPr)3", "note": "It's within the check.", "ωB97M-V": 410.9, "PBE0-D3(BJ)": 406.6, "r²SCAN-D4": 400.7, "ωB97M(2)": 414.9}, {"member": "GeCl2(OiPr)2", "note": "It's within the check.", "ωB97M-V": 391.3, "PBE0-D3(BJ)": 385.0, "r²SCAN-D4": 380.1, "ωB97M(2)": 395.9, "CCSD(T)": 394.9}, {"member": "GeCl3(OiPr)", "note": "It's within the check.", "ωB97M-V": 377.2, "PBE0-D3(BJ)": 371.2, "r²SCAN-D4": 367.2, "ωB97M(2)": 383.3, "CCSD(T)": 381.2}, {"member": "GeCl4", "note": "It's within the check.", "ωB97M-V": 367.5, "PBE0-D3(BJ)": 362.4, "r²SCAN-D4": 359.3, "ωB97M(2)": 374.8, "CCSD(T)": 371.3}], "agreement": {"margin": 4.0, "all methods": {"on_each_member's_sign": {"agree": 4, "disagree": 0}, "on_each_pair's_order": {"agree": 6, "disagree": 0}}, "PBE0-D3(BJ) against ωB97M-V": {"on_each_member's_sign": {"agree": 4, "disagree": 0}, "on_each_pair's_order": {"agree": 6, "disagree": 0}, "mean_difference": -5.42, "mean_absolute_difference_as_percent_of_the_mean_size": 1.4, "mean_absolute_difference_in_changes_between_members_as_percent_of_their_mean_size": 4.8}, "r²SCAN-D4 against ωB97M-V": {"on_each_member's_sign": {"agree": 4, "disagree": 0}, "on_each_pair's_order": {"agree": 6, "disagree": 0}, "mean_difference": -9.9, "mean_absolute_difference_as_percent_of_the_mean_size": 2.6, "mean_absolute_difference_in_changes_between_members_as_percent_of_their_mean_size": 6.4}, "ωB97M(2) against ωB97M-V": {"on_each_member's_sign": {"agree": 4, "disagree": 0}, "on_each_pair's_order": {"agree": 6, "disagree": 0}, "mean_difference": 5.5, "mean_absolute_difference_as_percent_of_the_mean_size": 1.4, "mean_absolute_difference_in_changes_between_members_as_percent_of_their_mean_size": 7.9}, "CCSD(T) against ωB97M-V": {"on_each_member's_sign": {"agree": 3, "disagree": 0}, "on_each_pair's_order": {"agree": 3, "disagree": 0}, "mean_difference": 3.8, "mean_absolute_difference_as_percent_of_the_mean_size": 1.0, "mean_absolute_difference_in_changes_between_members_as_percent_of_their_mean_size": 1.7}}}, {"quantity": "the length of the bond that breaks, in Å", "methods_and_checks": ["Relaxed in PBE0-D3(BJ), in the DFT code. On 33 measured gas-phase bond lengths, PBE0-D3(BJ) is off by a mean of 0.009 Å (0.5%), and passes the marks that were set beforehand."], "members": [{"member": "GeCl(OiPr)3", "PBE0-D3(BJ)": 2.155}, {"member": "GeCl2(OiPr)2", "PBE0-D3(BJ)": 2.14}, {"member": "GeCl3(OiPr)", "PBE0-D3(BJ)": 2.126}, {"member": "GeCl4", "PBE0-D3(BJ)": 2.113}]}]}